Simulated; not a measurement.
{"formula": "CaSnV2O8", "space_group": "C2/m", "property": "elastic stiffness", "method": {"name": "r²SCAN, from the stresses under strains of about 1% with the atoms relaxed, at 0 K", "program": "dft", "known_error": "In our tests of r²SCAN on semiconductors and insulators without moments, the bulk modulus was typically 6% from the measured one (167 crystals), and the shear modulus 4%, mostly too high (57)."}, "notes": ["The constants are the independent ones, in Voigt's notation, with x along a and y in the plane of a and b.", "The first three moduli are a polycrystal's, as Hill's means of Reuss's and Voigt's bounds, and they give the sound speeds and the Debye temperature. The hydrostatic bulk modulus is a single crystal's, in the limit of zero pressure. The minimum conductivity is Cahill's estimate of what vibrations alone would carry in the same solid fully disordered, at high temperature, and isn't the crystal's.", "An elastically stable crystal can still have unstable vibrations.", "The values leave out spin–orbit coupling.", "The remaining notes are on the crystal's structure and ground state.", "In our tests on thirteen oxides of pentavalent V, the gap in r²SCAN was from 13% narrower than the measured one to 30% wider, and more often wider."], "structure": {"cell": {"a": 8.543, "b": 5.712, "c": 6.95, "beta": 90}, "sites": [["Ca", "2a", 0, 0, 0], ["Sn", "2c", 0, 0, 0.5], ["V", "4i", 0.3629, 0, 0.7299], ["O", "4i", 0.2358, 0, 0.5437], ["O", "4i", 0.2708, 0, 0.936], ["O", "8j", 0.0236, 0.2418, 0.2816]], "relaxed_in": "r²SCAN", "starting_structure": "a calculated one from the Open Quantum Materials Database"}, "values": {"bulk_modulus_GPa": 67.0, "shear_modulus_GPa": 38.9, "young_modulus_GPa": 97.9, "poisson_ratio": 0.26, "elastically_stable": true, "elastic_constants_GPa": {"C11": 87.8, "C12": 52.0, "C13": 30.9, "C22": 191, "C23": 59.4, "C33": 115, "C44": 50.5, "C55": 39.8, "C66": 32.4, "C15": -21.7, "C25": -8.5, "C35": -4.2, "C46": -4.5}, "density_g_per_cm3": 3.81, "hydrostatic_bulk_modulus_GPa": 58.7, "bulk_modulus_bounds_GPa": [58.7, 75.4], "shear_modulus_bounds_GPa": [36.6, 41.3], "universal_anisotropy_index": 0.93, "bulk_over_shear_modulus": 1.72, "young_moduli_along_x_y_z_GPa": [62.1, 144, 92.9], "linear_compressibilities_along_x_y_z_per_TPa": [10.5, 0.91, 5.68], "longitudinal_sound_speed_km_per_s": 5.59, "transverse_sound_speed_km_per_s": 3.2, "mean_sound_speed_km_per_s": 3.55, "debye_temperature_K": 438, "minimum_lattice_thermal_conductivity_W_per_m_K": 1.1}, "ground_state": {"method": "r²SCAN", "program": "dft", "energy_above_hull_meV_per_atom": 2, "magnetic_order": "none"}, "run_times": {"this_property": ["r²SCAN relaxation in a fixed cell for the elastic constants, 9 runs (12 atoms, 128 k-points): from 10 s (2 steps) to 21 s (7 steps) on 16 vCPUs, summing to 2.4 min."]}}